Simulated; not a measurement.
{"material": "amorphous SiO₂/largely crystalline HfO₂ with an oxide layer of 50% Ag and 50% Ba", "family": "dipole layers between amorphous silica and largely crystalline hafnia", "design": {"dopant": "Ag", "codopant": "Ba", "share": 50}, "added_cations_1e14_per_cm2": {"Ag": 3.63, "Ba": 3.63}, "method": "Learned potentials made this structure. NEP89 quenched the two films, and PET-MAD relaxed them, and then, with every mass set to 25 u, melted the middle of the stack at 5000 K, held it at 3200 K for 4.5 ps, cooled it to 1400 K in 9 ps and then to 100 K, and relaxed it. r²SCAN at 500 eV (PAW, Γ point, dipole correction) then relaxed it for up to 12 steps, towards 0.12 eV/Å. Atoms tagged 0 stayed where the potentials put them, and those tagged 2 moved as one body. The undoped stacks' and crystalline oxides' values were calculated beforehand in the DFT code, with the same PAW files. A threshold shift is the vacuum step of a blank, which is the same stack with a layer of HfO₂, less this stack's.", "check_against_measurements": "This method missed its check: for six elements, differences between mean shifts were 0.32 V off, where 0.25 was allowed and predicting no change gives 0.44. That supports a large change's direction, and not its size. The other quantities are unchecked. No measured shift was compared for Ag. No measured shift was compared for Ba.", "limits": "There is no silicon channel, gate metal or fixed charge, and the layer was put at the interface by hand. The potentials have no explicit long-range electrostatics. PET-MAD's energies favour large dipoles more than r²SCAN's do, so it probably exaggerates differences between layers. The slab's free faces can set its gap. The melt's height is fixed by an assumed volume for each oxide, which the added thickness mostly repeats.", "note": "This is one small glass. Its step scatters from glass to glass by 0.6 to 1.2 V, depending on the layer, so only the mean of many is a prediction. A state's shares are as the DFT code divides it among the atoms, and another division would give other shares.", "zero_of_the_shifts": "The blank only adds HfO₂ to HfO₂, which should shift nothing, yet its vacuum step lies 0.26 ± 0.05 V from that of the stack with no layer, for an unknown cause. So the zero of these shifts is unsure by about that much, and those from the blank were mostly more negative than the measured ones.", "threshold_shift_of_all_cells_V": {"mean": -1.157, "standard_error": 0.089, "cells": 121, "mean_from_the_stack_with_no_layer": -0.899}, "r2SCAN": {"vacuum_step_hafnia_less_silica_eV": -0.78, "slab_gap_eV": 1.702, "highest_filled_state_shares": {"Si": 0.02, "O": 0.46, "Hf": 0.01, "Ba": 0.01, "Ag": 0.51}, "lowest_empty_state_shares": {"Si": 0.02, "O": 0.34, "Hf": 0.01, "Ba": 0.01, "Ag": 0.61}, "threshold_shift_V": -1.004, "largest_force_left_eV_per_angstrom": 0.826, "dopants": {"Ag": {"effective_coordination_number": 3.32, "oxygen_bond_angstrom": 2.354, "share_of_its_oxygens_on_Si": 0.75, "share_of_its_oxygens_on_Hf": 0.33}, "Ba": {"effective_coordination_number": 4.71, "oxygen_bond_angstrom": 2.648, "share_of_its_oxygens_on_Si": 0.44, "share_of_its_oxygens_on_Hf": 0.67}}, "Si_O_Si_bridges": 45, "oxygens_on_one_Si": 7, "O_O_bonds": 0}, "structure_from_the_learned_potentials": {"cell_angstrom": [10.5, 10.5, 29.0], "elements": "Si Si Si O O Si O Si O O O O O Si O Si O Si O O O Si O O Si O O O O O Si Si Si O Si Si O Si O O O O Si O Si O O O O O Si Si O O O Si Si O O O Si O O Si O O O O O O O O O O Hf O Hf Hf Hf O O Hf O O O O O O Hf Hf O Hf Hf O O Hf Hf O O Hf Hf Hf O O O Hf O Hf O Hf Hf O O O O O Hf O O Hf O O O O O O O O O O Hf O O O O O Hf O O Hf O O O Hf O Ba O Ag Ba Ba O O O Ag Ag Ag O Ba", "tags": "01111111100001010101110111110010001100111110011111000000000100001001011121112222112112211221212212122121211122121112112211112121121122212122222111111111111111", "positions_angstrom": [[6.223, 4.49, 6.496], [6.205, 4.37, 9.587], [8.402, 2.925, 10.407], [0.282, 2.266, 12.317], [8.79, 7.58, 13.105], [1.27, 5.599, 10.805], [0.882, 5.091, 9.316], [10.288, 7.473, 12.45], [0.024, 6.0, 11.798], [4.187, 0.811, 5.845], [7.568, 8.087, 5.947], [6.368, 3.982, 8.024], [7.666, 4.291, 5.748], [0.723, 3.87, 15.259], [9.73, 7.758, 7.428], [5.732, 9.775, 11.8], [4.166, 2.169, 8.04], [6.105, 2.489, 11.982], [9.373, 4.705, 7.682], [7.754, 4.372, 10.054], [4.13, 9.914, 12.505], [3.221, 0.416, 11.573], [4.89, 8.663, 6.3], [2.064, 9.921, 11.008], [7.204, 7.398, 12.599], [5.474, 5.821, 9.797], [7.309, 7.184, 10.974], [6.988, 9.999, 10.687], [3.679, 10.112, 8.139], [10.27, 10.38, 7.156], [7.444, 0.112, 9.286], [9.988, 9.17, 8.17], [6.169, 7.696, 6.756], [6.127, 0.39, 8.321], [6.057, 7.385, 9.926], [1.651, 2.993, 12.525], [9.416, 6.224, 5.399], [9.2, 7.764, 5.894], [9.929, 3.189, 10.038], [2.081, 4.395, 11.595], [1.984, 7.13, 10.57], [6.532, 8.865, 12.935], [1.309, 8.651, 10.347], [8.571, 9.499, 8.847], [10.389, 3.931, 8.695], [0.749, 5.416, 15.841], [8.077, 1.595, 9.512], [5.592, 3.151, 10.517], [10.402, 8.562, 11.211], [6.533, 6.242, 13.471], [9.216, 4.729, 6.052], [3.746, 9.859, 6.519], [6.428, 7.874, 8.38], [5.076, 3.48, 5.89], [2.205, 9.547, 5.978], [0.645, 10.102, 5.823], [0.906, 2.618, 6.153], [0.977, 9.071, 8.79], [0.717, 1.18, 5.351], [5.089, 8.428, 10.736], [3.995, 2.358, 6.419], [5.842, 6.102, 6.458], [2.51, 2.918, 6.027], [4.596, 0.791, 8.802], [5.979, 0.916, 12.304], [0.59, 2.769, 7.773], [10.373, 3.712, 5.476], [4.248, 0.776, 10.352], [10.183, 8.895, 5.128], [2.751, 0.69, 18.106], [7.806, 2.618, 11.895], [9.822, 3.19, 14.821], [9.806, 4.577, 22.05], [8.057, 8.405, 20.067], [8.25, 4.558, 18.635], [1.832, 3.63, 14.061], [1.058, 0.442, 22.343], [6.306, 8.351, 23.44], [2.802, 3.104, 23.443], [6.306, 9.824, 22.051], [6.559, 0.542, 18.139], [9.664, 1.963, 19.842], [6.306, 1.852, 21.858], [1.031, 0.998, 20.088], [4.581, 8.256, 19.332], [4.554, 1.808, 23.816], [1.056, 1.812, 23.816], [4.561, 0.689, 20.282], [6.279, 1.684, 19.723], [9.806, 3.106, 23.443], [2.808, 9.827, 22.057], [9.907, 7.344, 19.726], [6.303, 3.103, 23.442], [8.31, 3.286, 17.104], [1.056, 7.06, 23.816], [9.809, 8.355, 23.444], [9.572, 1.732, 16.291], [2.806, 1.855, 21.857], [1.026, 5.993, 20.104], [4.556, 0.441, 22.342], [4.554, 5.689, 22.336], [8.06, 9.732, 18.577], [6.309, 7.101, 21.854], [2.526, 3.679, 18.953], [8.052, 1.808, 23.814], [1.048, 10.066, 18.03], [6.408, 5.484, 18.322], [2.967, 1.847, 19.642], [8.057, 7.058, 23.809], [1.055, 5.694, 22.34], [6.336, 7.188, 19.578], [1.052, 4.255, 23.869], [7.82, 3.058, 19.883], [8.339, 0.691, 15.312], [0.981, 3.138, 16.722], [4.555, 4.249, 23.864], [1.046, 4.793, 18.042], [4.517, 5.87, 20.16], [9.812, 1.857, 21.859], [2.807, 8.353, 23.442], [2.724, 6.052, 18.07], [4.896, 2.908, 19.016], [6.884, 8.257, 17.81], [8.079, 0.554, 20.269], [8.054, 4.25, 23.865], [8.161, 5.924, 20.232], [9.808, 9.827, 22.056], [1.131, 8.585, 19.781], [10.212, 3.698, 19.138], [6.305, 4.574, 22.05], [2.774, 7.38, 19.614], [9.566, 0.814, 18.212], [4.558, 7.056, 23.809], [2.805, 7.104, 21.856], [9.817, 7.106, 21.857], [0.518, 0.177, 16.214], [8.055, 5.689, 22.338], [2.306, 8.602, 17.426], [2.803, 4.577, 22.054], [8.056, 0.439, 22.343], [4.558, 9.498, 23.867], [8.055, 9.499, 23.868], [1.058, 9.503, 23.873], [4.358, 4.727, 18.358], [9.768, 8.713, 18.049], [9.311, 7.428, 15.895], [4.536, 4.648, 16.415], [1.842, 8.316, 15.419], [6.695, 4.056, 15.17], [4.687, 9.648, 17.105], [9.727, 6.005, 18.083], [2.81, 1.823, 12.23], [5.489, 3.348, 13.15], [3.279, 7.818, 12.994], [4.494, 5.326, 12.788], [3.206, 5.908, 15.275], [0.792, 7.903, 13.622], [9.129, 0.497, 12.943]]}, "structure_after_r2SCAN": {"cell_angstrom": [10.5, 10.5, 29.0], "elements": "Si Si Si O O Si O Si O O O O O Si O Si O Si O O O Si O O Si O O O O O Si Si Si O Si Si O Si O O O O Si O Si O O O O O Si Si O O O Si Si O O O Si O O Si O O O O O O O O O O Hf O Hf Hf Hf O O Hf O O O O O O Hf Hf O Hf Hf O O Hf Hf O O Hf Hf Hf O O O Hf O Hf O Hf Hf O O O O O Hf O O Hf O O O O O O O O O O Hf O O O O O Hf O O Hf O O O Hf O Ba O Ag Ba Ba O O O Ag Ag Ag O Ba", "tags": "01111111100001010101110111110010001100111110011111000000000100001001011121112222112112211221212212122121211122121112112211112121121122212122222111111111111111", "positions_angstrom": [[6.223, 4.49, 6.496], [6.227, 4.346, 9.604], [8.432, 2.905, 10.371], [0.511, 2.546, 12.612], [8.793, 7.466, 13.042], [1.32, 5.63, 10.695], [0.886, 5.124, 9.222], [10.263, 7.436, 12.334], [0.06, 5.978, 11.682], [4.187, 0.811, 5.845], [7.568, 8.087, 5.947], [6.368, 3.982, 8.024], [7.666, 4.291, 5.748], [1.586, 4.428, 15.142], [9.73, 7.758, 7.428], [5.77, 9.782, 11.787], [4.166, 2.169, 8.04], [6.227, 2.452, 12.045], [9.373, 4.705, 7.682], [7.79, 4.355, 10.04], [4.154, 9.886, 12.464], [3.261, 0.411, 11.561], [4.89, 8.663, 6.3], [2.021, 9.974, 11.036], [7.218, 7.365, 12.533], [5.507, 5.797, 9.788], [7.367, 7.202, 10.906], [6.978, 9.991, 10.652], [3.679, 10.112, 8.139], [10.27, 10.38, 7.156], [7.446, 0.111, 9.267], [9.988, 9.17, 8.17], [6.169, 7.696, 6.756], [6.127, 0.39, 8.321], [6.08, 7.352, 9.905], [1.94, 3.173, 12.479], [9.416, 6.224, 5.399], [9.2, 7.764, 5.894], [9.98, 3.174, 10.06], [2.175, 4.425, 11.378], [2.024, 7.169, 10.52], [6.57, 8.841, 12.903], [1.322, 8.671, 10.335], [8.571, 9.499, 8.847], [10.389, 3.931, 8.695], [1.936, 5.86, 15.807], [8.112, 1.587, 9.466], [5.671, 3.132, 10.593], [10.376, 8.55, 11.121], [6.495, 6.198, 13.321], [9.216, 4.729, 6.052], [3.746, 9.859, 6.519], [6.428, 7.874, 8.38], [5.076, 3.48, 5.89], [2.205, 9.547, 5.978], [0.645, 10.102, 5.823], [0.906, 2.618, 6.153], [0.977, 9.071, 8.79], [0.717, 1.18, 5.351], [5.104, 8.374, 10.744], [3.995, 2.358, 6.419], [5.842, 6.102, 6.458], [2.51, 2.918, 6.027], [4.596, 0.791, 8.802], [6.018, 0.883, 12.318], [0.59, 2.769, 7.773], [10.373, 3.712, 5.476], [4.29, 0.735, 10.347], [10.183, 8.895, 5.128], [3.622, 0.93, 17.789], [7.931, 2.549, 11.876], [10.568, 4.148, 14.782], [10.829, 4.898, 21.792], [9.129, 8.72, 19.766], [9.253, 4.836, 18.486], [2.529, 3.975, 13.852], [2.08, 0.763, 22.085], [7.329, 8.671, 23.182], [3.825, 3.424, 23.184], [7.329, 10.145, 21.792], [7.593, 0.842, 17.861], [10.714, 2.214, 19.566], [7.328, 2.172, 21.599], [2.054, 1.344, 19.905], [5.592, 8.583, 19.055], [5.577, 2.128, 23.557], [2.079, 2.133, 23.557], [5.562, 1.015, 19.992], [7.294, 1.993, 19.445], [10.828, 3.426, 23.184], [3.83, 10.148, 21.798], [10.96, 7.682, 19.441], [7.326, 3.423, 23.184], [9.171, 3.582, 16.953], [2.079, 7.381, 23.558], [10.832, 8.676, 23.186], [10.435, 2.244, 15.988], [3.829, 2.175, 21.598], [2.046, 6.294, 19.888], [5.578, 0.761, 22.084], [5.576, 6.009, 22.077], [9.097, 10.05, 18.28], [7.332, 7.421, 21.595], [3.573, 3.953, 18.665], [9.074, 2.128, 23.555], [2.002, 10.275, 17.332], [7.436, 5.817, 18.07], [3.935, 2.082, 19.345], [9.08, 7.378, 23.551], [2.078, 6.014, 22.081], [7.375, 7.503, 19.317], [2.075, 4.575, 23.61], [8.844, 3.34, 19.698], [9.022, 1.553, 14.911], [1.799, 3.482, 16.469], [5.577, 4.569, 23.605], [2.091, 5.131, 17.916], [5.572, 6.18, 19.911], [10.835, 2.177, 21.6], [3.829, 8.673, 23.184], [3.765, 6.43, 17.922], [5.952, 3.179, 18.608], [7.904, 8.561, 17.538], [9.118, 0.843, 19.977], [9.077, 4.57, 23.606], [9.142, 6.259, 19.993], [10.831, 10.148, 21.797], [2.25, 8.839, 19.198], [11.216, 3.988, 18.923], [7.328, 4.895, 21.792], [3.877, 7.654, 19.513], [10.579, 1.153, 17.84], [5.58, 7.376, 23.55], [3.827, 7.425, 21.597], [10.839, 7.427, 21.598], [1.247, 0.58, 15.656], [9.077, 6.01, 22.079], [3.257, 9.06, 16.393], [3.826, 4.897, 21.795], [9.078, 0.759, 22.084], [5.581, 9.818, 23.609], [9.077, 9.82, 23.61], [2.081, 9.823, 23.614], [5.416, 5.037, 18.063], [10.76, 9.003, 17.647], [9.997, 7.357, 15.741], [5.427, 5.129, 16.133], [2.265, 8.97, 14.516], [7.65, 4.082, 14.809], [5.689, 10.0, 16.811], [10.741, 6.292, 17.924], [2.931, 1.866, 12.16], [5.797, 3.25, 13.32], [3.873, 7.494, 12.706], [4.552, 5.049, 13.694], [4.09, 6.999, 15.606], [0.737, 7.9, 13.501], [9.601, 0.552, 12.789]]}, "run_times": ["melt and quench of 2 cells with the learned potential PET-MAD, 64 runs (158 atoms): 1,926 to 5,491 s each on 4 vCPUs (AMD EPYC, Intel Xeon).", "r²SCAN relaxation, 122 runs (158 atoms): 113 to 1,238 s each on 16 vCPUs (AMD EPYC, Intel Xeon).", "HSE06 single point, 3 runs (158 atoms): 436 to 869 s each on 16 vCPUs (AMD EPYC, Intel Xeon)."]}